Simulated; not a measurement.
{"fragment": "cyclo[C(CH2CH3)(SiCl3)CHCHCHCH]", "formula": "SiC7H9Cl3", "face": "IrSi(011)", "about": "Part of a network of reactions for the thermal atomic layer deposition of IrSi on itself. The slab was cut from the crystal at rev-vdW-DF2's lattice (a = 5.556, b = 3.295, c = 6.265 Å), and is 7.4 Å thick, with its lowest 50% of atoms held and Si outermost. In rev-vdW-DF2 it had the lowest surface energy, by only 1 to 3%, of 38 endings of 9 low-index faces that aren't polar, each in its smallest cell, at chemical potentials midway between those of the film's equilibria with its two neighbouring solids. In rev-vdW-DF2's tests of this slab with Cl, CO and an adatom, a finer k-mesh than the energies' moved an energy of adsorption by up to 0.03 eV (1.6%), and more held layers by 0.07 eV (4.1%), where the percentages are of those energies' mean size.", "method": "Plane-wave PAW DFT. rev-vdW-DF2 made the structures and vibrations, from starts that learned potentials proposed, and r²SCAN+rVV10, optB88-vdW and RPBE are single points on those structures. optB88-vdW is close kin to rev-vdW-DF2, so their agreement shows little, and RPBE has no dispersion, so it binds large fragments too weakly. A star marks what is adsorbed. Each fragment is alone in its cell on a clean face, where a film that grows is crowded and rough. Energies are electronic, with no zero-point energy unless they say so. The slab is Ir48Si48, with its lowest 48 atoms held, in a cell of 1.57 nm² by 25 Å, with a dipole correction. Its k-mesh is 2×2 shifted for structures and 2×2 shifted for energies, which are extrapolated from a Gaussian smearing of 0.2 eV. Each energy had a search for lower electronic states. rev-vdW-DF2's also tested for a magnet, and the other methods have spin only where it found one. Free molecules and solids were relaxed in rev-vdW-DF2 too, in cells and meshes of their own, and each method has one cutoff for them and the slab. Atoms count as bonded within 1.22 times the sum of their covalent radii plus 0.1 Å, and hollows of different stacking aren't told apart. Wavenumbers are with the slab held still, so by the reduced mass the stretch of a bond to one of its atoms is too low, by up to about half where that atom is much the lighter.", "search": "The learned potential PET-MAD relaxed 112 starts, which were made by bringing the free molecule down onto the face, so a form that lies behind a barrier isn't among them. It then tried 96 changes to the lowest. Another learned potential relaxed 144 more starts. DFT relaxed 4 of the proposed structures.", "known_errors": ["Against 9 binding energies of H, O and small molecules on Ru, Rh and Ir, derived from measurements, the mean absolute error was 0.33 eV (29% of the mean size) in rev-vdW-DF2, 0.49 (43%) in r²SCAN+rVV10, 0.33 (29%) in optB88-vdW and 0.29 (25%) in RPBE. In rev-vdW-DF2, all of them were too strong. RPBE's error is mostly that of NH₃ and two alkanes, which it binds too weakly or not at all. In rev-vdW-DF2, 7 differences between them of over 0.2 eV (0.61 on average) were 25% off, and 100% had the right sign. So rev-vdW-DF2 missed our pass mark (0.2 eV and 25%, with differences under 50% off and 85% right in sign). Trends between faces are barely tested. No measured case had a halogen, a precursor or a large ligand, or was on Mo or a compound.", "A random 75 early fragments were searched again, about three times as hard and from another seed. In rev-vdW-DF2 that found a state over 0.1 eV lower (3% of a mean formation energy) in 6 of them, by at most 0.8 eV. The larger ones among them had had about 50 to 65 starts on PET-MAD, where later ones have 112."], "adsorption_energy_eV": {"reaction": "cyclo[C(CH2CH3)(SiCl3)CHCHCHCH](g) → cyclo[C(CH2CH3)(SiCl3)CHCHCHCH]*", "rev-vdW-DF2": -1.86, "r²SCAN+rVV10": -2.22, "optB88-vdW": -1.81, "RPBE": -0.1, "range": "2.12 eV, 142% of their mean size (0.41 eV without RPBE)", "signs": "agree"}, "formation_energy_eV": {"reaction": "7 CH4(g) + SiH4(g) + 3 HCl(g) → cyclo[C(CH2CH3)(SiCl3)CHCHCHCH]* + 13 H2(g)", "rev-vdW-DF2": 2.79, "r²SCAN+rVV10": 3.25, "optB88-vdW": 2.7, "RPBE": 6.1, "range": "3.40 eV, 92% of their mean size (0.55 eV without RPBE)", "signs": "agree"}, "desorption": {"about": "Whole, by detailed balance with an ideal gas, assuming that every collision sticks with no barrier, on 15 sites a nm². It may react sooner. The adsorbate's atoms vibrate harmonically on a rigid slab, with imaginary modes and those under 50 cm⁻¹ raised to that, which understates the entropy of what is loosely bound.", "°C": [200, 300, 400], "rev-vdW-DF2_zero_point_change_on_adsorbing_eV": -0.0, "free_energy_of_adsorption_at_10_Pa_eV": {"rev-vdW-DF2": [-0.3, 0.03, 0.36], "r²SCAN+rVV10": [-0.66, -0.33, -0.01], "optB88-vdW": [-0.25, 0.08, 0.4]}, "log10_rate_constant_per_s": {"rev-vdW-DF2": [0.6, 4.0, 6.3], "r²SCAN+rVV10": [-3.3, 0.8, 3.6], "optB88-vdW": [1.1, 4.4, 6.6], "range": [4.4, 3.6, 3.0]}, "unbound_at_this_structure_or_too_weakly_bound_for_a_rate_in": ["RPBE"]}, "in_rev-vdW-DF2": {"bonded": "C to 1 Si (×2); C to 1 Ir (×2)", "bonds_to_the_slab_Å": {"C13–Si(s)": [1.95], "C15–Ir(s)": [2.29], "C17–Ir(s)": [2.3], "C19–Si(s)": [1.93]}, "own_bonds_Å": {"C1–C5": 1.52, "C5–C8": 1.53, "C8–Si9": 1.91, "Si9–Cl10": 2.06, "Si9–Cl11": 2.06, "Si9–Cl12": 2.06, "C8–C13": 1.56, "C13–C15": 1.52, "C15–C17": 1.41, "C8–C19": 1.57, "C17–C19": 1.51}, "bader_charge_e": -1.14, "bader_charges_e": {"C1": 0.02, "C5": 0.03, "C8": -0.61, "Si9": 2.75, "Cl10": -0.73, "Cl11": -0.73, "Cl12": -0.73, "C13": -0.57, "C15": -0.1, "C17": -0.1, "C19": -0.59}, "work_function_eV": {"clean": 4.95, "with_it": 4.88}, "d_band_centre_of_the_bonded_atoms_when_clean_eV": -2.08, "largest_move_of_a_slab_atom_Å": 0.27, "wavenumbers_cm-1": "28 33 37 70 100 108 109 142 158 173 200 205 228 252 265 324 340 419 430 446 548 563 571 604 657 702 726 757 825 849 886 912 930 945 970 1006 1053 1055 1067 1091 1110 1190 1216 1240 1259 1305 1367 1369 1374 1437 1439 2640 2936 2954 2968 2974 2999 3018 3044 3058", "poses_and_their_eV_above_it_on_the_structures_mesh": [["C to 1 Si (×2); C to 1 Ir (×2)", 0.0], ["C to 1 Si (×2); C to 1 Ir (×2)", 0.06]], "structure_Å": "C1 0.00 0.00 2.98; H2 0.70 -0.79 2.67; H3 0.36 0.95 2.54; H4 0.06 0.09 4.07; C5 -1.40 -0.34 2.50; H6 -1.34 -0.57 1.40; H7 -1.77 -1.27 2.95; C8 -2.47 0.76 2.63; Si9 -2.86 1.07 4.48; Cl10 -4.56 2.21 4.71; Cl11 -1.36 2.09 5.46; Cl12 -3.17 -0.72 5.44; C13 -2.12 2.15 2.01; H14 -1.60 2.84 2.70; C15 -3.46 2.69 1.52; H16 -3.71 3.75 1.60; C17 -4.43 1.66 1.51; H18 -5.50 1.86 1.56; C19 -3.86 0.35 2.01; H20 -4.53 -0.19 2.70; Si(s) -1.38 2.24 0.21; Ir(s) -3.73 2.02 -0.66; Si(s) -3.90 -0.38 0.22"}, "run_times": ["a search for a fragment's poses with the learned potential PET-MAD (116 atoms): 1,726 s on 16 vCPUs (Intel Xeon).", "relaxations with a learned potential, and not DFT (116 atoms): 23 s on one shared H100.", "rev-vdW-DF2 relaxation of a slab, 5 runs (96 to 116 atoms): 55 to 276 s each on 16 vCPUs (AMD EPYC, Intel Xeon).", "rev-vdW-DF2 single point on a slab, with a search for lower electronic states, 3 runs (96 to 116 atoms): 29 to 297 s each on 16 vCPUs (AMD EPYC).", "r²SCAN+rVV10 single point on a slab, with a search for lower electronic states, 2 runs (96 to 116 atoms): 116 to 158 s each on 16 vCPUs (AMD EPYC).", "optB88-vdW single point on a slab, with a search for lower electronic states, 2 runs (96 to 116 atoms): 31 to 46 s each on 16 vCPUs (AMD EPYC).", "RPBE single point on a slab, with a search for lower electronic states, 2 runs (96 to 116 atoms): 21 to 102 s each on 16 vCPUs (AMD EPYC, Intel Xeon).", "rev-vdW-DF2 force constants of an adsorbate by finite differences in the DFT code, 4 runs (116 atoms): 700 to 1,101 s each on 16 vCPUs (AMD EPYC, Intel Xeon)."]}